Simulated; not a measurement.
{"formula": "NaLuS2", "space_group": "R-3m", "property": "relaxed structure and ground state", "method": {"name": "r²SCAN", "program": "dft", "in_general": "The crystal is relaxed with density functional theory in a plane-wave PAW code, using r²SCAN, a meta-GGA functional, with spin. DFT starts from a learned potential's guess (PET-MAD or PET-OMat) where that lies near the starting structure, and from the starting structure too where the guess goes far. A few collinear magnetic orders are tried wherever a moment survives, and the relaxation keeps the starting symmetry unless such an order lowers it. All this is at 0 K, for perfectly ordered crystals, without zero-point energy, spin–orbit coupling, a Hubbard U or long-range dispersion forces."}, "structure": {"cell": {"a": 3.886, "c": 19.825}, "sites": [["Na", "3a", 0, 0, 0], ["Lu", "3b", 0, 0, 0.5], ["S", "6c", 0, 0, 0.2414]], "relaxed_in": "r²SCAN", "starting_structure": "a measured one from the Crystallography Open Database", "before_relaxation": {"space_group": "R-3m", "cell": {"a": 3.891, "c": 19.85}, "sites": [["Na", "3a", 0, 0, 0], ["Lu", "3b", 0, 0, 0.5], ["S", "6c", 0, 0, 0.2415]]}}, "values": {"volume_Å3_per_atom": 21.6, "density_g_per_cm3": 5.04, "formation_energy_eV_per_atom": -2.106, "cohesive_energy_eV_per_atom": 4.93, "band_gap_eV": 2.68, "least_direct_gap_eV": 3.67, "magnetic_order": "none"}, "measured": ["Measured at 300 K: a = 3.891 Å and c = 19.850 Å (Fábry et al., Acta Crystallographica C, 2014; COD 2019541). The relaxed volume is 0.4% smaller. In the measured cell, the relaxed fractional coordinates put every atom within 0.01 Å of its measured place."], "notes_on_the_results": {"notes": ["Relaxed NaLuS₂: space group R-3m, 4 atoms in the primitive cell, 21.60 Å³ per atom, 5.04 g/cm³", "Neighbours: Na has 6 S at 2.89 Å [NaS₆ octahedron, angles 84 to 96°]. Lu has 6 S at 2.69 Å [LuS₆ octahedron]. S has 3 Lu at 2.69 Å and 3 Na at 2.89 Å. The shortest Na–Na distance is 3.89 Å, Lu–Lu 3.89 Å and Na–Lu 3.99 Å.", "Formation energy: −2.106 eV per atom, from bcc Na (space group Im-3m), hcp Lu (space group P6_3/mmc, ferromagnetic in r²SCAN, unlike the real metal; the moments lower it by about 25 meV per atom) and orthorhombic S₈ (space group Fddd).", "Magnetism: no moments survive from a start with parallel spins.", "Band gap (r²SCAN): 2.68 eV, indirect, from Γ to the zone-boundary point k = (0, 0.5, 1). The least direct gap is 3.67 eV, at the zone-boundary point k = (0, 0.5, 1). Here k is in the reciprocal axes of the conventional cell."]}, "run_times": {"this_calculation": ["r²SCAN single point, 2 runs (4 atoms): 5 s (108 k-points, spin-polarised) and 6 s (500 k-points) on 4 vCPUs (Intel Xeon).", "r²SCAN relaxation (4 atoms, 108 k-points, 5 steps): 5 s on 4 vCPUs (Intel Xeon 6975P-C).", "r²SCAN single point with band energies, 2 runs (4 atoms, 108 k-points): 4 s (bands at 8 k-points) and 5 s (bands at 88 k-points) on 4 vCPUs (Intel Xeon).", "Together these used 1.7 vCPU-minutes."]}}